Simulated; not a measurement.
{"formula": "La2GeO4(CO3)", "space_group": "P-1", "property": "electric field gradients and quadrupole couplings", "method": {"name": "r²SCAN", "program": "dft", "known_error": "In our tests on 74 crystals, 83 quadrupole couplings of various elements lay typically 10% from the measured ones, and within 25% four times in five, though small ones can be far off."}, "notes": ["The gradients are for atoms at rest. Vzz is the tensor's principal value of largest size. A coupling is the size of eQVzz/h, for the isotope's tabulated quadrupole moment Q (Stone, IAEA, INDC(NDS)-0833, 2021). A site's number counts its element's sites in the structure's order.", "The remaining notes are on the crystal's structure and ground state.", "The gap in r²SCAN is typically 20 to 30% too narrow, by our tests."], "caution": "Some of these results are doubtful; see the notes after them.", "structure": {"cell": {"a": 6.822, "b": 6.882, "c": 7.107, "alpha": 94.92, "beta": 117.62, "gamma": 90.9}, "sites": [["La", "2i", 0.2105, 0.3665, 0.2922], ["La", "2i", 0.2482, 0.1002, 0.7917], ["Ge", "2i", 0.255, 0.8537, 0.273], ["C", "2i", 0.3225, 0.5961, 0.7697], ["O", "2i", 0.0046, 0.719, 0.0929], ["O", "2i", 0.1589, 0.0323, 0.4018], ["O", "2i", 0.1871, 0.7268, 0.7593], ["O", "2i", 0.2394, 0.4258, 0.665], ["O", "2i", 0.3815, 0.9802, 0.1516], ["O", "2i", 0.4113, 0.6836, 0.4388], ["O", "2i", 0.468, 0.3691, 0.1211]], "relaxed_in": "r²SCAN", "starting_structure": "a guess, made by putting other elements into another crystal's structure, and relaxing or resizing it with learned potentials"}, "values": {"sites": {"La1": {"Vzz_1e21_V_per_m2": 16.8, "asymmetry": 0.79, "Vzz_axis": "at 60° to its shortest bond (to O)", "isotope": "139La", "quadrupole_coupling_size_MHz": 83.8, "highest_NQR_line_MHz": 16.8}, "La2": {"Vzz_1e21_V_per_m2": -4.54, "asymmetry": 0.43, "Vzz_axis": "at 41° to its shortest bond (to O)", "isotope": "139La", "quadrupole_coupling_size_MHz": 22.6, "highest_NQR_line_MHz": 4.75}, "Ge": {"Vzz_1e21_V_per_m2": 4.45, "asymmetry": 0.88, "isotope": "73Ge", "quadrupole_coupling_size_MHz": 21.1, "highest_NQR_line_MHz": 3.29}, "C": {"Vzz_1e21_V_per_m2": 3.05, "asymmetry": 0.14}, "O1": {"Vzz_1e21_V_per_m2": 7.12, "asymmetry": 0.23, "isotope": "17O", "quadrupole_coupling_size_MHz": 4.41, "highest_NQR_line_MHz": 1.31}, "O2": {"Vzz_1e21_V_per_m2": 7.28, "asymmetry": 0.05, "isotope": "17O", "quadrupole_coupling_size_MHz": 4.51, "highest_NQR_line_MHz": 1.35}, "O3": {"Vzz_1e21_V_per_m2": 11.7, "asymmetry": 0.98, "isotope": "17O", "quadrupole_coupling_size_MHz": 7.22, "highest_NQR_line_MHz": 1.92}, "O4": {"Vzz_1e21_V_per_m2": 12.6, "asymmetry": 0.92, "isotope": "17O", "quadrupole_coupling_size_MHz": 7.8, "highest_NQR_line_MHz": 2.09}, "O5": {"Vzz_1e21_V_per_m2": 9.16, "asymmetry": 0.28, "isotope": "17O", "quadrupole_coupling_size_MHz": 5.67, "highest_NQR_line_MHz": 1.67}, "O6": {"Vzz_1e21_V_per_m2": 9.06, "asymmetry": 0.22, "isotope": "17O", "quadrupole_coupling_size_MHz": 5.61, "highest_NQR_line_MHz": 1.67}, "O7": {"Vzz_1e21_V_per_m2": 12.3, "asymmetry": 0.89, "isotope": "17O", "quadrupole_coupling_size_MHz": 7.61, "highest_NQR_line_MHz": 2.05}}}, "ground_state": {"method": "r²SCAN", "program": "dft", "energy_above_hull_meV_per_atom": 0, "magnetic_order": "none"}, "notes_on_the_results": {"notes": ["Where the asymmetry is near 1, Vzz's sign and axis say little."]}, "run_times": {"this_property": ["r²SCAN single point with electric field gradients (22 atoms, 150 k-points): 13 s on 16 vCPUs (AMD EPYC)."]}}